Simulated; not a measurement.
{"formula": "TaN", "space_group": "Fm-3m", "property": "relaxed structure and ground state", "method": {"name": "MS2", "program": "VASP 6.6.1", "in_general": "The crystal is relaxed with density functional theory in VASP, a plane-wave PAW code, using MS2, a meta-GGA functional, with spin. DFT starts from a learned potential's guess (PET-MAD or PET-OMat) where that lies near the starting structure, and from the starting structure too where the guess goes far. A few collinear magnetic orders are tried wherever a moment survives, and the relaxation keeps the starting symmetry unless such an order lowers it. All this is at 0 K, for perfectly ordered crystals, without zero-point energy, spin–orbit coupling, a Hubbard U or long-range dispersion forces. VASP gives the energies, forces and stresses, and our own optimiser moves the atoms and the cell, with the stress corrected for the finite cutoff. In our tests, runs on one structure settled in states up to 0.17 eV per atom apart, and volumes were up to 8% too small."}, "values": {"volume_Å3_per_atom": 10.49, "density_g_per_cm3": 15.42, "formation_energy_eV_per_atom": -0.871, "band_gap_eV": 0.0, "magnetic_order": "none"}, "structure": {"cell": {"a": 4.379}, "sites": [["Ta", "4a", 0, 0, 0], ["N", "4b", 0.5, 0.5, 0.5]], "relaxed_in": "MS2", "starting_structure": "a calculated one from the Materials Project", "before_relaxation": {"space_group": "Fm-3m", "cell": {"a": 4.423}, "sites": [["Ta", "4a", 0, 0, 0], ["N", "4b", 0.5, 0.5, 0.5]]}}, "notes_on_the_results": {"notes": ["Relaxed TaN: space group Fm-3m, 2 atoms in the primitive cell, 10.49 Å³ per atom, 15.42 g/cm³", "Neighbours: Ta has 6 N at 2.19 Å and 12 Ta at 3.10 Å [TaN₆ octahedron]. N has 6 Ta at 2.19 Å.", "Formation energy: −0.871 eV per atom, from bcc Ta (space group Im-3m) and N₂ molecules.", "Magnetism: no moments. No lower state came from starting with parallel spins.", "Band gap (MS2): none, so it is a metal. The density of states at the Fermi level, averaged over about 0.1 eV, is 0.36 per eV per atom."]}, "run_times": {"this_calculation": ["VASP, MS2 single point, 3 runs (2 atoms, light settings): from 18 s (12×12×12 k-mesh) to 47 s (12×12×12 k-mesh, spin-polarised) on 4 vCPUs, summing to 89 s.", "The learned potential PET-OMat, finite-difference Hessian to precondition DFT's relaxation, 2 runs (2 atoms): 7 to 9 s each on 4 vCPUs (AMD EPYC).", "VASP, MS2 relaxation, 2 runs (2 atoms, 3 steps): 49 s (13×13×13 k-mesh) and 88 s (17×17×17 k-mesh) on 4 vCPUs.", "VASP, MS2 single point with band energies (2 atoms, 13×13×13 k-mesh, bands at 177 k-points): 50 s on 4 vCPUs (Intel Xeon).", "Together these used 19 vCPU-minutes."]}}